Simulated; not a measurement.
{"formula": "CaCrF5", "space_group": "Immm", "property": "relaxed structure and formation energy", "method": {"name": "r²SCAN+U (U = 1 eV on Cr)", "program": "dft", "known_error": "On oxides and halides with a U in our tests, it missed measured formation enthalpies by 0.03 eV per atom and volumes by 1% on average. Its competing phases and elements may have used any of our builds. Put on one zero, their energies agreed within 0.13 meV per atom in nine of ten, but about one magnetic run in fifty ended in another state."}, "notes": ["A learned potential took the relaxation's first steps, and DFT finished it. No distortion of lower symmetry was looked for, except any that an order of spins or orbitals brings, so the crystal may be unstable against one.", "The hull is built from a list of measured and predicted phases of these elements, in the same method. Most of those were relaxed by a learned potential and then loosely by DFT, which in a few left the potential's cell as it was.", "The energies of the metals with a U, and of O₂, F₂ and Cl₂, each have a shift that is fitted to measured formation enthalpies.", "In our tests on fluorides of Cr and Co, the method favoured the metal's higher valence by about 0.2 eV per metal atom, which bears on the energy above the hull.", "A label such as F1 counts that element's sites, in the structure's order.", "The formation energy is relative to fcc Ca, Cr's fitted energy and F₂'s fitted energy.", "Its gap is called direct or indirect in the zone of the magnetic cell, which is twice as large as the crystal's primitive cell and folds its bands.", "In our tests on five chlorides and bromides, the gap in r²SCAN with a U was up to 1.5 eV too narrow. We have tested no fluoride, whose gap may be several eV too narrow.", "r²SCAN+U can choose the wrong magnetic order, or give one to a crystal that really has none."], "values": {"formation_energy_eV_per_atom": -3.542, "energy_above_hull_meV_per_atom": 23, "band_gap_eV": 3.49, "gap_is_direct": true, "least_direct_gap_eV": 3.49, "density_g_per_cm3": 3.06, "volume_Å3_per_atom": 14.48, "magnetic_order": "antiferromagnetic", "kind_of_order_is_decided_in_this_method": true, "net_moment_μB_per_formula_unit": 0.0, "dimensions_of_bonding": 3, "is_polar": false, "nearest_neighbours_Å": {"Cr–F": 1.88, "Ca–F": 2.19}, "neighbours": {"Ca": "6 F (2 at 2.19 and 4 at 2.33 Å) [CaF₆ octahedron, angles 70 to 110°]", "Cr": "6 F (2 at 1.88, 2 at 1.91 and 2 at 1.92 Å) [CrF₆ octahedron]", "F1": "2 Cr at 1.91 Å (180° apart)", "F2": "1 Cr at 1.92 Å and 2 Ca at 2.33 Å", "F3": "1 Cr at 1.88 Å and 1 Ca at 2.19 Å"}, "shortest_distances_of_other_pairs_Å": {"Ca–Cr": 3.78, "Ca–Ca": 3.83, "Cr–Cr": 3.83}, "lowest_mixture_of_other_formulas": [{"formula": "CrF3", "space_group": "R-3c", "share_of_atoms": 0.571, "formation_energy_eV_per_atom": -3.044, "structure_is_from": "the Materials Project"}, {"formula": "CaF2", "space_group": "Fm-3m", "share_of_atoms": 0.429, "formation_energy_eV_per_atom": -4.259, "structure_is_from": "the Materials Project"}], "energy_above_that_mixture_meV_per_atom": 23}, "measured": ["Measured on CaCrF5 (C2/c): volume 14.11 Å³/atom (diffraction)."], "structure": {"cell": {"a": 3.827, "b": 6.511, "c": 8.138}, "sites": [["Ca", "2a", 0, 0, 0], ["Cr", "2c", 0.5, 0.5, 0], ["F", "2d", 0.5, 0, 0.5], ["F", "4h", 0, 0.2949, 0.5], ["F", "4i", 0, 0, 0.2687]], "relaxed_in": "r²SCAN+U (U = 1 eV on Cr)", "before_relaxation": {"source": "a calculated one from the Alexandria database", "space_group": "Immm", "cell": {"a": 3.893, "b": 6.632, "c": 8.237}, "sites": [["Ca", "2a", 0, 0, 0], ["Cr", "2c", 0.5, 0.5, 0], ["F", "2d", 0.5, 0, 0.5], ["F", "4h", 0, 0.2954, 0.5], ["F", "4i", 0, 0, 0.2673]]}}, "notes_on_the_results": {"notes": ["Through its 6 F, Ca shares edges with 2 Ca, and corners with 6 Cr. Through its 6 F, Cr shares corners with 6 Ca and 2 Cr (Cr–F–Cr 180°).", "Another structure of this formula, a measured one (COD 1525475) in space group C2/c, lies 16 meV per atom below the crystal. That structure has a formation energy of −3.557 eV per atom and 14.1 Å³ per atom, and is listed with 14 atoms in its primitive cell. On its own mesh of k-points, that structure's gap is 3.4 eV in r²SCAN+U (a full calculation may find another magnetic order, and a gap that differs by about 1 eV).", "Occupations of the d shells' natural orbitals, out of 1 for each spin, with U = 1 eV on Cr: Cr, majority 0.97 × 3, 0.25, 0.22 and minority 0.20, 0.18, 0.09 × 2, 0.08."]}, "run_times": {"relaxation_and_ground_state": ["The learned potential PET-OMat, first guess at the structure, which DFT may not use (7 atoms): 10 s on 4 vCPUs (AMD EPYC).", "r²SCAN+U single point, 10 runs (spin-polarised): from 6 s (7 atoms, 72 k-points, light settings) to 17 s (7 atoms, 360 k-points) on 4 vCPUs (AMD EPYC), summing to 99 s.", "r²SCAN+U single point (14 atoms, 180 k-points, spin-polarised): 9 s on 16 vCPUs (AMD EPYC).", "r²SCAN+U relaxation (7 atoms, 96 k-points, spin-polarised, 5 steps): 15 s on 4 vCPUs (AMD EPYC).", "r²SCAN+U relaxation (14 atoms, 180 k-points, spin-polarised, 5 steps): 18 s on 16 vCPUs (AMD EPYC).", "r²SCAN+U single point (7 atoms, 72 k-points, light settings): 5 s on 4 vCPUs (AMD EPYC).", "r²SCAN+U single point with band energies, 2 runs (14 atoms, 180 k-points, spin-polarised): 14 s (bands at 16 k-points) and 16 s (bands at 79 k-points) on 16 vCPUs (AMD EPYC).", "Together these used 24 vCPU-minutes."]}}